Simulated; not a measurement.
{"formula": "RuIn3", "space_group": "P4_2/mnm", "property": "sound speeds, the Debye temperature, and rough estimates of the thermal conductivity", "method": {"name": "Christoffel's equation for sound, starting from the crystal as relaxed in r²SCAN+D3", "program": "dft", "run_in": "r²SCAN+D3", "by_quantity": ["Debye temperature, longitudinal speed of sound, transverse speed of sound: r²SCAN+D3, from the elastic constants"], "in_general": "The elastic constants, from strained cells in the ground state's own method, give the speeds and the Debye temperature. Cahill's model gives the conductivity of a glass, and Slack's formula a rough one for the crystal, with no scattering calculated and the anharmonicity guessed from Poisson's ratio. In our test on 51 measured crystals, with r²SCAN's elastic constants, Slack's was typically off by a factor of 2.6, either way. The ground state's own program gives the stresses. Our own scripts fit the elastic constants to them, and apply the published formulas."}, "values": {"longitudinal_sound_speed_of_a_polycrystal_in_km/s": 4.55, "shear_sound_speed_of_a_polycrystal_in_km/s": 2.58, "Debye_mean_of_the_sound_speeds_in_km/s": 2.85, "highest_sound_speed_in_any_direction_in_km/s": 4.78, "lowest_sound_speed_in_any_direction_in_km/s": 2.1, "acoustic_impedance_of_a_polycrystal_in_MRayl": 37.9, "Debye_temperature_from_the_elastic_constants_in_K": 302, "least_lattice_thermal_conductivity_at_300_K_by_Cahill's_model_in_W/(m_K)": 0.64, "lattice_thermal_conductivity_at_300_K_by_Slack's_formula_in_W/(m_K)": 5.9}, "structure": {"cell": {"a": 6.996, "c": 7.248}, "sites": [["Ru", "4f", 0.1556, 0.1556, 0], ["In", "4c", 0, 0.5, 0], ["In", "8j", 0.3448, 0.3448, 0.2631]], "relaxed_in": "r²SCAN+D3", "starting_structure": "a calculated one from the Materials Project"}, "notes_on_the_results": {"notes": ["Sound, from the elastic constants by the DFT code's r²SCAN+D3: in a polycrystal 4.55 km/s lengthwise and 2.58 in shear, from a bulk modulus of 98.3 GPa, a shear modulus of 55.5 GPa and a density of 8.34 g/cm³. Its acoustic impedance is 37.9 MRayl.", "The three waves' speeds in km/s are 4.55, 2.87 and 2.80 along a; 3.88, 2.87 and 2.87 along c. Over all directions they range from 2.10 to 4.78.", "Debye temperature: 302 K, from a mean speed of 2.85 km/s, which is over the single crystal's directions and weights the slowest waves most.", "Cahill's model gives 0.64 W/(m K) at 300 K for the conductivity that its lattice would have as a glass, which is roughly the least that it could have.", "Slack's formula gives 5.9 W/(m K) at 300 K, for 16 atoms in the primitive cell and a Grüneisen parameter of 1.56, which is only guessed from Poisson's ratio, 0.26. No scattering of phonons was calculated."]}, "run_times": {"this_calculation": ["r²SCAN+D3 relaxation in a fixed cell for the elastic constants, 4 runs (16 atoms, 10×10×10 k-mesh): from 3.6 min to 6.6 min (both of those: 4 steps) on 16 vCPUs, summing to 20 min."]}}